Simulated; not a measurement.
{"formula": "BaCaTe2", "space_group": "R-3m", "property": "large polarons", "method": {"name": "r²SCAN+rVV10, by Fröhlich's model and Feynman's solution of it, from the band masses, the Born charges and the vibrations at Γ, with the response to a field in r²SCAN", "program": "dft", "known_error": "In our tests on six simple semiconductors and halides, the electrons' coupling lay within 20% of the value that follows from measurements in five (listed by Devreese, arXiv:cond-mat/0004497) and was half of it in CuCl (whose measured phonon we took from memory), and holes, edges of d or f bands and compounds of Pb, Bi or Po weren't tested."}, "notes": ["Spin–orbit coupling is left out. Where an edge is made of the levels of Te, other than s levels, it can change that carrier's mass severalfold, and the other values change with the mass.", "Masses are in electron masses, at the polar phonons' energy from each band edge, and α is the Fröhlich coupling. The model leaves out short-range forces, which can trap a carrier whatever its α.", "Here k is in the reciprocal vectors of the cell that is given.", "The remaining notes are on the crystal's structure and ground state.", "The gap in r²SCAN+rVV10 is typically 20 to 30% too narrow, by our tests.", "With spin–orbit coupling a gap in r²SCAN+rVV10 is usually too narrow, so it needn't be nearer the real one than the gap without."], "structure": {"cell": {"a": 4.718, "c": 23.214}, "sites": [["Ba", "3a", 0, 0, 0], ["Ca", "3b", 0, 0, 0.5], ["Te", "6c", 0, 0, 0.2415]], "relaxed_in": "r²SCAN+rVV10", "starting_structure": "a calculated one from the Alexandria database"}, "values": {"electron_frohlich_coupling": 1.39, "electron_polaron_binding_meV": 31, "electron_polaron_mass_m_e": 0.49, "hole_frohlich_coupling": 1.43, "hole_polaron_binding_meV": 32, "hole_polaron_mass_m_e": 0.55, "mean_longitudinal_polar_phonon_meV": 22}, "ground_state": {"method": "r²SCAN+rVV10", "program": "dft", "energy_above_hull_meV_per_atom": 25, "magnetic_order": "none"}, "notes_on_the_results": {"notes": ["ε∞ is 5.74 and ε₀ is 11.3, and 1/ε∞ − 1/ε₀, as a mean over directions, is 0.0861. The longitudinal polar modes that screen most lie between 15 and 25 meV.", "Electrons, at the zone-boundary point k = (0, 0.5, 1): the conductivity mass is 0.37, and α uses ⟨√m⟩² = 0.41. Summed over the polar modes, α is 1.39, and with a mean phonon of 22 meV the length √(ħ/2mω) is 20.7 Å. The polaron is bound by 30.6 meV, and its mass is 0.49. With the band's anisotropy, the coupling is taken to add to the polaron's mass as α = 1.59 would in a round band. By direction and band, the masses run from about 0.26 to 1.3 or more, so one mass stands for them only roughly.", "Holes, at Γ: the conductivity mass is 0.41, and α uses ⟨√m⟩² = 0.44. Summed over the polar modes, α is 1.43, and with a mean phonon of 22 meV the length √(ħ/2mω) is 20.1 Å. The polaron is bound by 31.6 meV, and its mass is 0.55."]}, "run_times": {"this_property": ["r²SCAN+rVV10 finite-difference Γ-point phonons with their ground state (4 atoms, 108 k-points): 10 s on 16 vCPUs (Intel Xeon).", "r²SCAN DFPT permittivity and Born charges with their ground state (4 atoms, 108 k-points, further k-points of its own for the field's response): 29 s on 4 vCPUs (AMD EPYC).", "r²SCAN+rVV10 single point with band energies, 2 runs (4 atoms, 64 k-points): 12 s (bands at 56 k-points) and 17 s (bands at 98 k-points) on 4 vCPUs (Intel Xeon).", "Together these used 6.5 vCPU-minutes."]}}